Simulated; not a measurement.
{"formula": "Ag6Ga2Al3", "space_group": "R-3m", "property": "plasma frequency and Fermi velocity", "method": {"name": "r²SCAN", "program": "The DFT code and BoltzTraP2 26.3.1", "known_error": "In our tests on 28 metals, its plasma frequencies missed the measured ones by 13% in the median and were mostly too high, most of all in the magnets Fe and FeSn, at 1.7 and 2.6 times the measured."}, "notes": ["BoltzTraP2 interpolated the bands from 6302 irreducible k-points. The sums over the Fermi surface are at 300 K, without spin–orbit coupling. The plasma frequency is Drude's, unscreened. All electrons are taken to have one mean free path λ, which isn't calculated. Correlations that make electrons heavier are left out."], "values": {"plasma_frequency_eV": 7.41, "rms_fermi_velocity_1e5_m_per_s": 10.7, "resistivity_times_mean_free_path_1e-16_ohm_m2": 10.0, "lowest_plasma_frequency_eV": 5.93, "highest_plasma_frequency_eV": 8.04, "resistivity_times_mean_free_path_along_best_axis_1e-16_ohm_m2": 8.39, "resistivity_times_mean_free_path_along_worst_axis_1e-16_ohm_m2": 16.2}, "structure": {"cell": {"a": 2.927, "c": 74.253}, "sites": [["Ag", "6c", 0, 0, 0.0895], ["Ag", "6c", 0, 0, 0.1826], ["Ag", "6c", 0, 0, 0.3633], ["Ga", "6c", 0, 0, 0.4538], ["Al", "3a", 0, 0, 0], ["Al", "6c", 0, 0, 0.2735]], "relaxed_in": "r²SCAN", "starting_structure": "a calculated one from the Alexandria database"}, "ground_state": {"method": "r²SCAN", "program": "dft", "energy_above_hull_meV_per_atom": 54, "magnetic_order": "none"}, "notes_on_the_results": {"notes": ["The plasma frequency is 8.04 eV in the ab plane and 5.93 along c, with a root mean square of 7.41. On their own k-mesh, these sums have 0.31 states per eV and atom at the Fermi level.", "The resistivity times λ is 8.39 × 10⁻¹⁶ Ω m² in the ab plane and 16.2 along c, with a harmonic mean of 10.0."]}, "run_times": {"this_property": ["r²SCAN single point with band energies (11 atoms, 361 k-points, bands at 60 k-points): 28 s on 4 vCPUs (Intel Xeon).", "r²SCAN single point with band energies, 18 runs (11 atoms, 361 k-points): from 14 s (bands at 120 k-points) to 73 s (bands at 900 k-points) on 16 vCPUs (Intel Xeon), summing to 12 min.", "BoltzTraP2, band interpolation and Boltzmann transport, 5 runs (11 atoms): from 16 s (10 bands, 888 irreducible k-points) to 47 s (10 bands, 2,312 irreducible k-points) on 4 vCPUs (AMD EPYC), summing to 2.3 min.", "BoltzTraP2, band interpolation and Boltzmann transport (11 atoms, 10 bands, 6,302 irreducible k-points): 2.5 min on 32 vCPUs (AMD EPYC).", "Together these used 4.7 vCPU-hours."]}}